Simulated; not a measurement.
{"material": "amorphous SiO₂/largely crystalline HfO₂ with an oxide layer of 75% Yb and 25% Ti", "family": "dipole layers between amorphous silica and largely crystalline hafnia", "design": {"dopant": "Ti", "codopant": "Yb", "share": 75}, "added_cations_1e14_per_cm2": {"Ti": 1.81, "Yb": 5.44}, "method": "Learned potentials made this structure. NEP89 quenched the two films, and PET-MAD relaxed them, and then, with every mass set to 25 u, melted the middle of the stack at 5000 K, held it at 3200 K for 4.5 ps, cooled it to 1400 K in 9 ps and then to 100 K, and relaxed it. r²SCAN in VASP at 420 eV (PAW, Γ point, dipole correction) then relaxed it for up to 12 steps, towards 0.12 eV/Å. Atoms tagged 0 stayed where the potentials put them, and those tagged 2 moved as one body. A threshold shift is the vacuum step of a blank, which is the same stack with a layer of HfO₂, less this stack's. The learned potential is poor for open 4f shells, so it melted Lu in place of Yb, and only the DFT relaxation tells the two apart. There Yb is trivalent, with its 4f electrons held in the core, so their levels are left out of the gap. Our DFT code has no PAW file of Eu, Gd or Yb with 4f in the core, so VASP calculated these cells. The undoped ones are our DFT code's.", "check_against_measurements": "This method missed its check: for six elements, differences between mean shifts were 0.32 V off, where 0.25 was allowed and predicting no change gives 0.44. That supports a large change's direction, and not its size. The other quantities are unchecked. Measured with Ti alone, in other stacks: about +0.25 V for 1 nm of its oxide (Maeng et al., Applied Physics Letters 96, 082905, 2010). No measured shift was compared for Yb.", "limits": "There is no silicon channel, gate metal or fixed charge, and the layer was put at the interface by hand. The potentials have no explicit long-range electrostatics. PET-MAD's energies favour large dipoles more than r²SCAN's do, so it probably exaggerates differences between layers. The slab's free faces can set its gap. The melt's height is fixed by an assumed volume for each oxide, which the added thickness mostly repeats.", "note": "This is one small glass. Its step scatters from glass to glass by 0.6 to 1.2 V, depending on the layer, so only the mean of many is a prediction. A state's shares are of its weight inside VASP's PAW spheres, and another division would give other shares.", "zero_of_the_shifts": "The blank only adds HfO₂ to HfO₂, which should shift nothing, yet its vacuum step lies 0.26 ± 0.05 V from that of the stack with no layer, for an unknown cause. So the zero of these shifts is unsure by about that much, and those from the blank were mostly more negative than the measured ones. This layer's mean shift is negative from the blank and positive from the stack with no layer, so the calculation doesn't show which way it moves a threshold.", "threshold_shift_of_all_cells_V": {"mean": -0.137, "standard_error": 0.068, "cells": 126, "mean_from_the_stack_with_no_layer": 0.123}, "r2SCAN": {"vacuum_step_hafnia_less_silica_eV": -1.172, "slab_gap_eV": 3.682, "highest_filled_state_shares": {"O": 0.95, "Si": 0.0, "Hf": 0.05, "Ti": 0.0, "Yb": 0.0}, "lowest_empty_state_shares": {"O": 0.11, "Si": 0.01, "Hf": 0.0, "Ti": 0.83, "Yb": 0.05}, "threshold_shift_V": -0.752, "largest_force_left_eV_per_angstrom": 0.095, "dopants": {"Ti": {"effective_coordination_number": 4.93, "oxygen_bond_angstrom": 1.91, "share_of_its_oxygens_on_Si": 0.4, "share_of_its_oxygens_on_Hf": 0.2}, "Yb": {"effective_coordination_number": 5.5, "oxygen_bond_angstrom": 2.213, "share_of_its_oxygens_on_Si": 0.35, "share_of_its_oxygens_on_Hf": 0.58}}, "Si_O_Si_bridges": 41, "oxygens_on_one_Si": 14, "O_O_bonds": 0}, "structure_from_the_learned_potentials": {"cell_angstrom": [10.5, 10.5, 29.0], "elements": "O O O O O Si O Si O O O O Si O Si O Si O Si O O O O Si O Si Si Si O Si O O O Si O Si Si O Si Si O O Si O O Si O Si O O O O O O O Si Si O O O O Si O O O O O O Si O O Si O O O O Hf O Hf Hf Hf Hf O O O O O O O Hf O O O O O O Hf O Hf Hf O O O O O O Hf O O O O Hf O Hf O O O Hf O Hf O O O O Hf O O O O O Hf Hf Hf O O Hf Hf O O Hf O Hf Hf Hf O O O Ti O O Yb Yb Ti O Yb Yb O O O O Yb O Yb O O", "tags": "111010001010100110011111111010010001111111010010001100111010000001000010112111222221212221211121221211112122112121212222221122122212111112112112111111111111111111111", "positions_angstrom": [[4.909, 1.052, 10.825], [2.669, 7.63, 10.026], [5.217, 7.246, 10.802], [7.817, 4.798, 8.114], [10.163, 5.498, 14.641], [1.522, 1.25, 6.364], [5.402, 3.393, 7.857], [4.64, 0.647, 6.495], [5.276, 1.566, 13.48], [2.52, 8.545, 5.544], [3.896, 4.657, 9.877], [1.077, 5.396, 6.844], [4.85, 0.033, 9.557], [9.558, 6.74, 8.076], [8.636, 4.002, 6.958], [9.554, 1.092, 9.704], [2.256, 6.944, 19.195], [3.071, 0.876, 6.25], [10.462, 2.067, 8.717], [3.466, 8.456, 12.465], [9.356, 7.528, 16.195], [7.548, 6.941, 9.671], [2.883, 0.889, 12.691], [9.477, 4.106, 13.974], [8.22, 1.571, 12.191], [10.094, 7.128, 14.803], [3.689, 7.404, 11.311], [1.106, 8.886, 6.261], [7.986, 3.818, 14.6], [4.436, 5.568, 5.862], [0.708, 10.421, 5.801], [0.484, 3.109, 9.869], [4.964, 9.688, 5.861], [10.241, 6.297, 6.656], [1.336, 2.779, 5.758], [8.566, 8.995, 12.745], [3.184, 4.527, 11.327], [9.537, 9.833, 11.742], [4.265, 1.648, 12.212], [9.463, 0.946, 11.38], [3.597, 5.905, 12.151], [9.595, 5.25, 10.172], [2.011, 4.146, 6.39], [10.486, 2.972, 14.551], [1.316, 8.785, 7.888], [4.153, 4.334, 8.342], [1.57, 4.679, 11.408], [5.995, 3.208, 6.333], [0.04, 7.7, 5.878], [4.352, 5.691, 7.483], [9.397, 7.763, 13.474], [5.006, 4.073, 14.831], [7.597, 3.036, 6.227], [9.241, 5.176, 5.989], [3.262, 10.072, 9.556], [0.071, 4.226, 10.968], [6.591, 8.012, 10.461], [9.753, 3.099, 7.699], [7.344, 8.409, 11.857], [5.626, 4.54, 5.468], [3.855, 8.33, 7.782], [4.02, 8.399, 6.153], [4.667, 7.1, 5.416], [5.421, 1.825, 5.729], [1.115, 1.322, 7.909], [6.038, 9.398, 9.736], [2.792, 3.655, 7.744], [5.012, 0.698, 8.079], [2.661, 8.774, 8.805], [3.067, 4.83, 5.348], [3.819, 3.198, 11.934], [8.626, 5.834, 9.044], [2.37, 8.215, 20.156], [5.799, 2.093, 16.21], [2.256, 1.946, 23.65], [9.344, 8.207, 19.584], [0.538, 9.393, 19.498], [5.396, 8.318, 19.193], [7.506, 8.344, 23.223], [2.255, 5.758, 22.128], [0.506, 8.345, 23.226], [0.506, 3.094, 23.225], [7.506, 6.871, 21.835], [7.574, 2.802, 17.862], [0.505, 9.596, 21.641], [2.475, 3.018, 14.272], [0.507, 1.623, 21.836], [5.757, 7.199, 23.649], [0.506, 4.346, 21.643], [2.42, 7.685, 16.521], [9.254, 9.638, 23.597], [2.414, 3.07, 19.408], [9.298, 2.906, 19.667], [3.336, 0.64, 15.537], [9.255, 1.946, 23.649], [0.201, 5.047, 17.757], [4.007, 8.344, 23.227], [7.505, 1.621, 21.835], [3.912, 9.676, 19.499], [5.755, 5.758, 22.127], [2.694, 9.316, 17.762], [0.98, 8.042, 15.023], [5.775, 5.535, 19.967], [3.481, 6.74, 18.133], [2.256, 7.197, 23.652], [9.353, 0.232, 19.909], [5.755, 0.508, 22.125], [9.256, 7.197, 23.651], [5.839, 0.153, 20.026], [0.118, 10.305, 17.644], [4.004, 4.344, 21.644], [7.613, 4.087, 19.523], [7.505, 9.595, 21.64], [9.286, 6.669, 18.197], [4.004, 9.594, 21.642], [5.813, 2.834, 19.788], [2.253, 9.639, 23.6], [2.255, 0.509, 22.126], [0.506, 6.872, 21.836], [9.256, 0.509, 22.124], [5.756, 1.948, 23.65], [5.755, 4.39, 23.602], [3.031, 2.928, 16.745], [9.217, 5.484, 19.943], [7.506, 3.093, 23.226], [4.006, 1.622, 21.837], [7.47, 7.702, 18.14], [4.005, 6.87, 21.839], [7.504, 4.345, 21.642], [2.253, 4.389, 23.602], [6.029, 1.447, 18.254], [9.256, 5.758, 22.127], [7.434, 9.216, 19.516], [7.496, 0.078, 18.055], [0.925, 7.422, 18.311], [9.244, 1.433, 18.074], [4.175, 3.97, 19.544], [9.255, 4.387, 23.599], [2.082, 0.281, 19.933], [6.442, 4.158, 16.232], [5.756, 9.639, 23.599], [0.55, 3.914, 19.391], [5.772, 6.567, 18.111], [4.006, 3.093, 23.227], [2.153, 5.533, 19.966], [0.855, 0.252, 14.449], [7.619, 5.299, 17.839], [1.266, 1.778, 13.543], [8.794, 1.174, 16.027], [5.811, 6.198, 16.077], [1.313, 4.028, 16.059], [2.209, 1.082, 17.616], [3.988, 2.322, 15.309], [3.798, 8.126, 15.258], [9.734, 9.912, 15.614], [2.781, 9.645, 14.033], [9.698, 4.157, 12.366], [0.47, 2.483, 17.722], [5.085, 4.425, 17.799], [0.313, 1.65, 12.015], [7.391, 1.508, 14.151], [2.511, 5.791, 15.706], [4.245, 6.034, 14.556], [4.169, 0.857, 18.319], [8.134, 9.91, 14.027]]}, "structure_after_r2SCAN": {"cell_angstrom": [10.5, 10.5, 29.0], "elements": "O O O O O Si O Si O O O O Si O Si O Si O Si O O O O Si O Si Si Si O Si O O O Si O Si Si O Si Si O O Si O O Si O Si O O O O O O O Si Si O O O O Si O O O O O O Si O O Si O O O O Hf O Hf Hf Hf Hf O O O O O O O Hf O O O O O O Hf O Hf Hf O O O O O O Hf O O O O Hf O Hf O O O Hf O Hf O O O O Hf O O O O O Hf Hf Hf O O Hf Hf O O Hf O Hf Hf Hf O O O Ti O O Yb Yb Ti O Yb Yb O O O O Yb O Yb O O", "tags": "111010001010100110011111111010010001111111010010001100111010000001000010112111222221212221211121221211112122112121212222221122122212111112112112111111111111111111111", "positions_angstrom": [[4.996, 1.077, 10.707], [2.616, 7.586, 9.975], [5.196, 7.053, 10.505], [7.817, 4.798, 8.114], [10.258, 5.317, 14.363], [1.522, 1.25, 6.364], [5.402, 3.393, 7.857], [4.64, 0.647, 6.495], [5.287, 1.43, 13.329], [2.52, 8.545, 5.544], [3.86, 4.664, 9.856], [1.077, 5.396, 6.844], [4.869, -0.005, 9.522], [9.558, 6.74, 8.076], [8.636, 4.002, 6.958], [9.494, 1.076, 9.595], [2.448, 6.708, 18.818], [3.071, 0.876, 6.25], [10.462, 2.067, 8.717], [3.767, 8.489, 12.219], [9.515, 7.35, 15.899], [7.585, 6.939, 9.639], [2.917, 0.78, 12.433], [9.551, 3.907, 13.791], [8.173, 1.406, 12.067], [10.207, 6.945, 14.485], [3.742, 7.336, 11.153], [1.106, 8.886, 6.261], [8.076, 3.615, 14.408], [4.436, 5.568, 5.862], [0.708, 10.421, 5.801], [0.555, 3.067, 9.845], [4.964, 9.688, 5.861], [10.241, 6.297, 6.656], [1.336, 2.779, 5.758], [8.519, 8.805, 12.562], [3.174, 4.49, 11.298], [9.377, 9.646, 11.461], [4.294, 1.601, 12.067], [9.389, 0.786, 11.232], [3.608, 5.894, 12.076], [9.642, 5.243, 10.123], [2.011, 4.146, 6.39], [10.596, 2.8, 14.329], [1.316, 8.785, 7.888], [4.153, 4.334, 8.342], [1.566, 4.647, 11.423], [5.995, 3.208, 6.333], [0.04, 7.7, 5.878], [4.352, 5.691, 7.483], [9.44, 7.583, 13.196], [5.124, 3.896, 14.572], [7.597, 3.036, 6.227], [9.241, 5.176, 5.989], [3.278, 10.052, 9.565], [0.095, 4.196, 10.89], [6.539, 7.928, 10.377], [9.753, 3.099, 7.699], [7.186, 8.226, 11.848], [5.626, 4.54, 5.468], [3.855, 8.33, 7.782], [4.02, 8.399, 6.153], [4.667, 7.1, 5.416], [5.421, 1.825, 5.729], [1.115, 1.322, 7.909], [6.026, 9.34, 9.703], [2.792, 3.655, 7.744], [5.012, 0.698, 8.079], [2.661, 8.774, 8.805], [3.067, 4.83, 5.348], [3.859, 3.165, 11.847], [8.626, 5.834, 9.044], [2.548, 7.972, 19.79], [5.974, 1.882, 15.891], [2.444, 1.692, 23.23], [9.552, 7.98, 19.196], [0.737, 9.146, 19.102], [5.578, 8.103, 18.806], [7.693, 8.09, 22.803], [2.442, 5.503, 21.708], [0.693, 8.091, 22.806], [0.694, 2.839, 22.806], [7.694, 6.617, 21.415], [7.726, 2.561, 17.529], [0.692, 9.341, 21.221], [2.563, 2.814, 14.073], [0.694, 1.368, 21.416], [5.944, 6.945, 23.23], [0.694, 4.091, 21.223], [2.52, 7.459, 16.182], [9.441, 9.384, 23.177], [2.555, 2.811, 19.093], [9.455, 2.681, 19.298], [3.442, 0.484, 15.295], [9.442, 1.692, 23.229], [0.353, 4.824, 17.413], [4.194, 8.089, 22.807], [7.692, 1.367, 21.415], [4.094, 9.424, 19.105], [5.942, 5.503, 21.708], [2.789, 9.09, 17.426], [1.116, 7.812, 14.654], [5.972, 5.297, 19.584], [3.673, 6.549, 17.754], [2.443, 6.943, 23.232], [9.518, -0.01, 19.528], [5.942, 0.254, 21.705], [9.443, 6.943, 23.231], [6.044, -0.088, 19.63], [0.283, 10.109, 17.296], [4.191, 4.089, 21.224], [7.758, 3.855, 19.142], [7.692, 9.34, 21.22], [9.46, 6.428, 17.854], [4.191, 9.34, 21.222], [5.943, 2.599, 19.384], [2.44, 9.385, 23.18], [2.442, 0.254, 21.706], [0.693, 6.618, 21.416], [9.443, 0.255, 21.704], [5.943, 1.694, 23.23], [5.942, 4.135, 23.182], [3.219, 2.785, 16.533], [9.392, 5.24, 19.566], [7.693, 2.839, 22.806], [4.193, 1.367, 21.417], [7.654, 7.447, 17.824], [4.193, 6.616, 21.419], [7.691, 4.09, 21.222], [2.44, 4.134, 23.183], [6.211, 1.182, 17.907], [9.443, 5.504, 21.707], [7.648, 8.992, 19.127], [7.694, -0.167, 17.662], [1.104, 7.167, 17.94], [9.42, 1.232, 17.734], [4.307, 3.721, 19.15], [9.442, 4.133, 23.179], [2.269, 0.038, 19.548], [6.596, 3.968, 15.948], [5.943, 9.385, 23.179], [0.698, 3.679, 19.038], [5.943, 6.361, 17.768], [4.193, 2.839, 22.807], [2.354, 5.282, 19.561], [0.967, 0.021, 14.207], [7.804, 5.06, 17.471], [1.321, 1.57, 13.325], [8.959, 0.994, 15.713], [6.035, 6.016, 15.747], [1.489, 3.827, 15.768], [2.377, 0.88, 17.319], [4.133, 2.181, 15.061], [3.916, 7.946, 14.968], [9.849, 9.691, 15.347], [2.936, 9.518, 13.813], [9.652, 3.941, 12.187], [0.639, 2.275, 17.375], [5.255, 4.259, 17.455], [0.282, 1.385, 11.859], [7.428, 1.282, 14.034], [2.676, 5.588, 15.404], [4.446, 5.884, 14.305], [4.361, 0.583, 17.937], [8.172, 9.713, 13.864]]}, "run_times": ["melt and quench of 2 cells with the learned potential PET-MAD, 64 runs (165 atoms): 2,220 to 6,643 s each on 4 vCPUs (AMD EPYC, Intel Xeon).", "r²SCAN relaxation in VASP, 127 runs (165 atoms): 1,233 to 15,288 s each on 16 vCPUs (AMD EPYC, Intel Xeon).", "HSE06 single point in VASP, 4 runs (165 atoms): 1,239 to 1,842 s each on 16 vCPUs (AMD EPYC, Intel Xeon)."]}